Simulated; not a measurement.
{"formula": "C22H20CuN4O6", "space_group": "P-1", "property": "Bader charges", "method": {"name": "r²SCAN+rVV10, with Bader's analysis of the density", "program": "our DFT code", "known_error": "In our tests on over 100 crystals, our DFT code's and VASP's mean charges of an element differed by 0.01 e in the median, and by about 0.3 e at most, in perchlorates, where our DFT code's match a calculation with all the electrons."}, "notes": ["Sites are numbered by element in the order of the structure's list, and are given only where an element's atoms differ by 0.05 e or more.", "A Bader charge is not an oxidation state: in a salt it's usually smaller, and in an alloy it also counts how the atoms share the space.", "Our own script averages the atoms' charges, and gives any maximum of the density on a bond between two like atoms of a non-metal or metalloid to those atoms.", "The remaining notes are on the crystal's structure and ground state.", "r²SCAN binds monovalent Cu in oxides too weakly against divalent Cu and the metal, by about 0.1 eV for each Cu atom in our test against measurement. So it makes Cu₂O unstable against CuO and Cu, though the real one is stable.", "Without a U, the gap in r²SCAN+rVV10 of a compound with moments on an open d shell can be several times too narrow.", "r²SCAN+rVV10 can choose the wrong magnetic order, or give one to a crystal that really has none."], "caution": "The crystal's structure or ground state is in some doubt; see the notes after the results.", "values": {"mean_charges_e": {"N": -0.98, "H": 0.08, "Cu": 1.15, "C": 0.35, "O": -1.1}, "charges_of_unlike_sites_e": {"N1": -0.64, "N2": -1.32, "H1": 0.13, "H2": 0.09, "H3": 0.05, "H4": 0.05, "H5": 0.09, "H6": 0.1, "H7": 0.12, "H8": 0.06, "H9": 0.07, "H10": 0.06, "C1": 0.02, "C2": 1.72, "C3": 0.49, "C4": 0.53, "C5": 0.59, "C6": -0.01, "C7": 0.0, "C8": 0.0, "C9": 0.53, "C10": 0.0, "C11": -0.01, "O1": -0.82, "O2": -1.21, "O3": -1.26}, "mean_basin_volumes_Å3": {"N": 13.9, "H": 6.0, "Cu": 12.1, "C": 9.5, "O": 15.8}}, "structure": {"cell": {"a": 5.247, "b": 9.942, "c": 10.73, "alpha": 66.53, "beta": 75.11, "gamma": 87.49}, "sites": [["N", "2i", 0.1979, 0.8034, 0.5763], ["N", "2i", 0.2176, 0.8346, 0.9821], ["H", "2i", 0.0209, 0.8129, 0.8472], ["H", "2i", 0.2034, 0.5802, 0.854], ["H", "2i", 0.2413, 0.5445, 0.3441], ["H", "2i", 0.2474, 0.0983, 0.3129], ["H", "2i", 0.3005, 0.4594, 0.5147], ["H", "2i", 0.3402, 0.3821, 0.8762], ["H", "2i", 0.4466, 0.8416, 0.1111], ["H", "2i", 0.502, 0.0271, 0.3979], ["H", "2i", 0.4922, 0.4186, 0.3749], ["H", "2i", 0.4732, 0.9862, 0.2555], ["Cu", "1a", 0, 0, 0], ["C", "2i", -0.0017, 0.7968, 0.4149], ["C", "2i", 0.0668, 0.165, 0.7203], ["C", "2i", 0.1016, 0.3213, 0.4613], ["C", "2i", 0.1576, 0.7625, 0.9101], ["C", "2i", 0.1872, 0.8704, 0.4453], ["C", "2i", 0.2645, 0.6319, 0.9142], ["C", "2i", 0.2943, 0.4442, 0.4206], ["C", "2i", 0.3635, 0.0032, 0.3484], ["C", "2i", 0.3989, 0.7812, 0.0546], ["C", "2i", 0.4451, 0.5711, 0.9942], ["C", "2i", 0.483, 0.3477, 0.938], ["O", "2i", 0.0114, 0.6801, 0.6368], ["O", "2i", 0.0573, 0.9551, 0.1808], ["O", "2i", 0.2238, 0.2426, 0.7363]], "relaxed_in": "r²SCAN+rVV10", "starting_structure": "a measured one from the Crystallography Open Database"}, "ground_state": {"method": "r²SCAN+rVV10", "program": "our DFT code", "energy_above_hull_meV_per_atom": 260, "magnetic_order": "ferromagnetic", "kind_of_order_is_decided_in_this_method": false}, "notes_on_the_results": {"notes": ["The remaining notes are on the crystal's structure and ground state.", "Its volume ends 5% smaller and its cell's a ends 9% shorter than in the measured structure from which it began. The calculation leaves out thermal and zero-point expansion.", "The magnetic order is undecided, since the lowest states are too close to rank with confidence."]}, "run_times": {"this_property": ["Our DFT code, r²SCAN+rVV10 single point with Bader charges (53 atoms, 96 k-points, spin-polarised): 91 s on 16 vCPUs (AMD EPYC)."]}}